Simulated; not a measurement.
{"formula": "Ba3Ru2TaO9", "space_group": "P6_3/mmc", "property": "magnetic moments under pressure", "method": {"name": "r²SCAN, from cells of slightly less and more volume with the shape and atoms relaxed, at 0 K", "program": "dft", "known_error": "In our tests of r²SCAN on three strongly magnetic metals, the net moment's fall with pressure was within 12% of the measured one in two of them, but three times too small in YFe₂, and in 29 crystals whose d ln m/d ln V was 1 or more, another meta-GGA found no magnetic order in half, and typically differed by a factor of two in the rest."}, "notes": ["The values leave out spin–orbit coupling.", "The remaining notes are on the crystal's structure and ground state.", "Without a U, r²SCAN can turn an insulating oxide or halide with moments into a metal.", "r²SCAN can give a metal moments that are too large, or that the real one lacks, and can choose the wrong order."], "caution": "The crystal's structure or ground state is in some doubt; see the notes after the results.", "structure": {"cell": {"a": 5.753, "c": 14.173}, "sites": [["Ba", "2b", 0, 0, 0.25], ["Ba", "4f", "1/3", "2/3", 0.0945], ["Ru", "4f", "1/3", "2/3", 0.6636], ["Ta", "2a", 0, 0, 0], ["O", "6h", 0.5084, 0.0168, 0.25], ["O", "12k", 0.1639, 0.3278, 0.5802]], "relaxed_in": "r²SCAN", "starting_structure": "a guess, made by putting other elements into another crystal's structure, and relaxing or resizing it with learned potentials"}, "values": {"log_moment_slope_with_log_volume": 0.08, "hydrostatic_bulk_modulus_GPa": 153}, "ground_state": {"method": "r²SCAN", "program": "dft", "energy_above_hull_meV_per_atom": 0, "magnetic_order": "ferromagnetic", "kind_of_order_is_decided_in_this_method": false}, "notes_on_the_results": {"notes": ["With 2% less and more volume (steps of 0.02 in ln V), and the shape and atoms relaxed, in the same magnetic order, the pressure changes by +3.21 and −2.90 GPa, which is a bulk modulus of 153 GPa. Each 1% of volume changes a by 0.37% and c by 0.27%.", "The integral of the spin density's size, which is 0.07 μB per atom, changes by −0.20% when squeezed and by +0.13% when stretched, so d ln m/d ln V is 0.08. The net moment changes by −0.002 and +0.002 μB per formula unit.", "The remaining notes are on the crystal's structure and ground state.", "The magnetic order is undecided, since the lowest states are too close to rank with confidence.", "The Ru ions lie on a symmetry axis and, by a rough count from the net moment, may have their d level partly filled, and no run started from a Jahn–Teller distortion that alternates from ion to ion. So r²SCAN could have missed a gap that needs such a distortion, or an order of the orbitals or charges."]}, "run_times": {"this_property": ["r²SCAN relaxation in a fixed cell, 5 runs (30 atoms, 324 k-points, spin-polarised): from 37 s (2 steps) to 92 s (5 steps) on 16 vCPUs, summing to 5.2 min."]}}